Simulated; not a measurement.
{"formula": "Fe4Co", "space_group": "R-3m", "property": "plasma frequency and Fermi velocity", "method": {"name": "r²SCAN", "program": "The DFT code and BoltzTraP2 26.3.1", "known_error": "In our tests on 28 metals, its plasma frequencies missed the measured ones by 13% in the median and were mostly too high, most of all in the magnets Fe and FeSn, at 1.7 and 2.6 times the measured."}, "notes": ["BoltzTraP2 interpolated the bands from 2635 irreducible k-points. The sums over the Fermi surface are at 300 K, without spin–orbit coupling. The plasma frequency is Drude's, unscreened. All electrons are taken to have one mean free path λ, which isn't calculated. Correlations that make electrons heavier are left out.", "These are the figures of the magnetic order that is given, and can change much with that order.", "The remaining notes are on the crystal's structure and ground state.", "r²SCAN puts the magnetic metals Cr, Fe and Co too low in energy beside many of their compounds, so one that has been made can seem unstable, most of all where that element is among its competing phases.", "r²SCAN can give a metal moments that are too large, or that the real one lacks, and can choose the wrong order."], "caution": "The crystal's structure or ground state is in some doubt; see the notes after the results.", "structure": {"cell": {"a": 4.012, "c": 12.409}, "sites": [["Fe", "6c", 0, 0, 0.1968], ["Fe", "6c", 0, 0, 0.3986], ["Co", "3a", 0, 0, 0]], "relaxed_in": "r²SCAN", "starting_structure": "a calculated one from the Alexandria database"}, "values": {"plasma_frequency_eV": 5.93, "rms_fermi_velocity_1e5_m_per_s": 6.65, "resistivity_times_mean_free_path_1e-16_ohm_m2": 11.3, "lowest_plasma_frequency_eV": 5.76, "highest_plasma_frequency_eV": 6.02, "resistivity_times_mean_free_path_along_best_axis_1e-16_ohm_m2": 10.7, "resistivity_times_mean_free_path_along_worst_axis_1e-16_ohm_m2": 12.9, "spin_polarisation_of_current_percent": 72}, "ground_state": {"method": "r²SCAN", "program": "dft", "energy_above_hull_meV_per_atom": 7, "magnetic_order": "ferromagnetic"}, "notes_on_the_results": {"notes": ["The plasma frequency is 6.02 eV in the ab plane and 5.76 along c, with a root mean square of 5.93.", "The resistivity times λ is 10.7 × 10⁻¹⁶ Ω m² in the ab plane and 12.9 along c, with a harmonic mean of 11.3.", "The mean plasma frequency is 5.50 eV for the majority spin and 2.21 eV for the minority spin, which add in squares. In these sums the two spins have 0.13 and 0.22 states per eV and atom, with root-mean-square velocities of 10.2 and 3.11 × 10⁵ m/s. With one relaxation time, the current's spin polarisation is 72%, in favour of the majority spin.", "The remaining notes are on the crystal's structure and ground state.", "The crystal lies 7 meV per atom above another structure of this formula, one from Alexandria in space group I4/mmm."]}, "run_times": {"this_property": ["r²SCAN single point with band energies (5 atoms, 1,600 k-points, bands at 165 k-points, spin-polarised): 27 s on 4 vCPUs (AMD EPYC).", "r²SCAN single point with band energies, 10 runs (5 atoms, 1,600 k-points, spin-polarised): from 13 s (bands at 366 k-points) to 16 s (bands at 659 k-points) on 16 vCPUs (AMD EPYC), summing to 2.3 min.", "BoltzTraP2, band interpolation and Boltzmann transport, 4 runs (5 atoms): from 16 s (7 bands, 165 irreducible k-points) to 72 s (8 bands, 2,635 irreducible k-points) on 4 vCPUs (AMD EPYC), summing to 2.1 min.", "Together these used 47 vCPU-minutes."]}}